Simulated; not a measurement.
{"formula": "Pd9Cu2Ag", "space_group": "P4/mmm", "property": "plasma frequency and Fermi velocity", "method": {"name": "r²SCAN", "program": "The DFT code and BoltzTraP2 26.3.1", "known_error": "In our tests on 28 metals, its plasma frequencies missed the measured ones by 13% in the median and were mostly too high, most of all in the magnets Fe and FeSn, at 1.7 and 2.6 times the measured."}, "notes": ["BoltzTraP2 interpolated the bands from 13536 irreducible k-points. The sums over the Fermi surface are at 300 K, without spin–orbit coupling. The plasma frequency is Drude's, unscreened. All electrons are taken to have one mean free path λ, which isn't calculated. Correlations that make electrons heavier are left out.", "These are the figures of the magnetic order that is given, and can change much with that order."], "caution": "The crystal's structure or ground state is in some doubt; see the notes after the results.", "structure": {"cell": {"a": 3.884, "c": 11.591}, "sites": [["Pd", "1a", 0, 0, 0], ["Pd", "2e", 0, 0.5, 0.5], ["Pd", "2g", 0, 0, 0.3378], ["Pd", "4i", 0, 0.5, 0.1753], ["Cu", "2h", 0.5, 0.5, 0.3372], ["Ag", "1c", 0.5, 0.5, 0]], "relaxed_in": "r²SCAN", "starting_structure": "a calculated one from the Alexandria database"}, "values": {"plasma_frequency_eV": 6.04, "rms_fermi_velocity_1e5_m_per_s": 4.38, "resistivity_times_mean_free_path_1e-16_ohm_m2": 7.52, "lowest_plasma_frequency_eV": 5.84, "highest_plasma_frequency_eV": 6.14, "resistivity_times_mean_free_path_along_best_axis_1e-16_ohm_m2": 7.3, "resistivity_times_mean_free_path_along_worst_axis_1e-16_ohm_m2": 8.01, "spin_polarisation_of_current_percent": 4}, "ground_state": {"method": "r²SCAN", "program": "dft", "energy_above_hull_meV_per_atom": 7, "magnetic_order": "ferromagnetic", "kind_of_order_is_decided_in_this_method": false}, "notes_on_the_results": {"notes": ["The plasma frequency is 6.14 eV in the ab plane and 5.84 along c, with a root mean square of 6.04.", "The resistivity times λ is 7.30 × 10⁻¹⁶ Ω m² in the ab plane and 8.01 along c, with a harmonic mean of 7.52.", "The mean plasma frequency is 4.35 eV for the majority spin and 4.20 eV for the minority spin, which add in squares. In these sums the two spins have 0.51 and 0.55 states per eV and atom, with root-mean-square velocities of 4.53 and 4.23 × 10⁵ m/s. With one relaxation time, the current's spin polarisation is 4%, in favour of the majority spin.", "The remaining notes are on the crystal's structure and ground state.", "DFT often gives a metal weak moments that the real one lacks, so this one's may not be real."]}, "run_times": {"this_property": ["r²SCAN single point with band energies, 73 runs (12 atoms, 486 k-points, spin-polarised): from 26 s (bands at 56 k-points) to 92 s (bands at 320 k-points) on 16 vCPUs (AMD EPYC), summing to 63 min.", "BoltzTraP2, band interpolation and Boltzmann transport, 5 runs (12 atoms): from 13 s (22 bands, 56 irreducible k-points) to 51 s (23 bands, 1,836 irreducible k-points) on 4 vCPUs (AMD EPYC), summing to 2.1 min.", "BoltzTraP2, band interpolation and Boltzmann transport, 2 runs (12 atoms, 23 bands): 2.8 min (5,066 irreducible k-points) and 18 min (13,536 irreducible k-points) on 32 vCPUs.", "Together these used 28 vCPU-hours."]}}